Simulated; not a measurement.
{"formula": "SrPt3Al5", "space_group": "Cmcm", "property": "optical response and colour of a metal", "method": {"name": "r²SCAN", "program": "dft", "known_error": "In our tests on 21 metals, its reflectance near 633 nm missed the measured one by 4 percentage points in the median, but by 19 to 28 in copper, TiN and AuAl₂, and in an earlier test by 38 in VN."}, "notes": ["The spectrum is that of independent particles, without local fields or spin–orbit coupling. The free electrons' damping isn't calculated, but taken as 0.1 eV. The transitions between bands are smeared by 0.1 eV, and their lifetimes, which would smooth peaks and dips, are left out.", "A reflectance is a flat surface's at normal incidence, and the colour is that of its mirror reflection in daylight. They and ε are means over polarisations. The film is free-standing and has that mean ε, and the sunlight is AM1.5G. The sphere is far smaller than the wavelength, and a value for a range is a mean over photon energy.", "The lowest plasmon is taken as the first energy at which ε₁ rises through zero with an ε₂ under 2, or under 5 if that zero is sharp. The strongest peak of energy loss can lie far higher. Over 8 eV ε₁ often grazes zero, so the plasmon can be many eV wide, and another zero could have counted. Its energy hasn't been tested against measurement."], "caution": "The crystal's structure or ground state is in some doubt; see the notes after the results.", "values": {"unscreened_plasma_energy_of_free_electrons_eV": 4.5, "least_unscreened_plasma_energy_over_polarisations_eV": 2.67, "polarisation_of_plasmon_and_onset": "along a", "lowest_plasmon_eV": 15.44, "interband_onset_eV": null, "reflectance_percent": {"450 nm": 40, "550 nm": 59, "633 nm": 70, "650 nm": 70}, "permittivity_at_633_nm": {"ε1": -11, "ε2": 12}, "interband_ε2": {"0.5 eV": 74, "0.75 eV": 48, "1 eV": 30, "1.25 eV": 27, "1.5 eV": 23, "2 eV": 11, "3 eV": 8.2, "5 eV": 5.7}, "plasmonic_quality_−ε1/ε2_at_633_nm": 0.88, "colour_CIELAB": {"L*": 82, "a*": 3, "b*": 19, "C*": 19}, "sunlight_absorbed_by_an_opaque_piece_percent": 35, "daylight_through_a_10_nm_film_percent": 40, "width_of_hyperbolic_range_eV": 0.0, "absorption_of_a_small_sphere_in_water_um2_per_um3": {"400 to 700 nm": 27, "700 to 1350 nm": 4.2}, "mean_interband_ε2_from_800_to_2500_nm": 37}, "structure": {"cell": {"a": 4.117, "b": 12.863, "c": 12.734}, "sites": [["Sr", "4c", 0, 0.1616, 0.25], ["Pt", "4c", 0, 0.8822, 0.25], ["Pt", "8f", 0, 0.3893, 0.5386], ["Al", "4a", 0, 0, 0], ["Al", "8f", 0, 0.2003, 0.563], ["Al", "8f", 0, 0.4424, 0.1488]], "relaxed_in": "r²SCAN", "starting_structure": "a calculated one from the Alexandria database"}, "ground_state": {"method": "r²SCAN", "program": "dft", "energy_above_hull_meV_per_atom": 36, "magnetic_order": "none"}, "notes_on_the_results": {"notes": ["The free electrons' plasma energy is 4.50 eV (5.7 along a, 2.7 along b and 4.5 along c). The plasmon is given for light polarised along a, where the crystal conducts best. That polarisation's ε₁ first rises through zero at 2.78 eV, but with an ε₂ of 5.5 that is too damped to count as a plasmon. The lowest zero that is sharp, or has little loss, is the plasmon at 15.44 eV.", "Up to 8 eV, the mean ε₂ of the transitions between bands has a local peak of 10 at 3.7 eV. For light polarised along a, the ε₂ of the transitions between bands is already over 1 at 0.3 eV, the lowest energy that is looked at, so no onset is given. A clear window, in which it stays under 1 just above the plasmon, is looked for only where the plasmon lies under 5 eV.", "At 633 nm, by axis, ε is −12 + 7.5i along a, −11 + 19i along b and −9.7 + 11i along c. Depending on the polarisation, it reflects 76% along a, 66% along b and 67% along c, a contrast of 11 points by the unrounded values.", "Between 0.5 and 5 eV, a small sphere of it in water absorbs with its most prominent peak at 2.45 eV, where its cross-section for each volume is 37 μm² per μm³ and ε is −3.5 + 5.1i for the polarisation that absorbs most. By 5 eV that cross-section has risen further, to 87. The sphere's plasmon needs ε₁ near −3.5 and a small ε₂.", "From 0.82 eV to 1.49 eV, ε₁ is negative for one polarisation and positive for another, and that is the widest of several such stretches. But to count as hyperbolic it has to be larger in size than ε₂ in both, and no such range is 0.05 eV wide. Within that stretch it comes nearest at 1.08 eV, where ε is −36 + 29i along a, 11 + 35i along b and −25 + 31i along c.", "The remaining notes are on the crystal's structure and ground state.", "The crystal lies 36 meV per atom above another structure of this formula, one built by analogy with a form of CePt₃Al₅, in space group Pnma."]}, "run_times": {"this_property": ["r²SCAN single point with independent-particle optics (18 atoms, 192 k-points, 220 bands, k·p interpolation between the k-points): 1.8 min on 16 vCPUs (AMD EPYC)."]}}